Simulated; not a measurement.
{"material": "Fd-3m La₂Hf₂O₇(110) on Im-3m Mo(110)", "what": "A dielectric film's permittivity, and the inverse capacitance of its ideal interface, calculated in r²SCAN+rVV10", "check_against_measurements": "The interface capacitance from this method failed its check against measurements, so it is only an ideal, abrupt interface's and shouldn't be taken for a real device's. On six measured capacitors it did worse than guessing, being about 60 m²/F too low for two of amorphous Al₂O₃, for which sapphire stood in, and from 7 too low to 9 too high for the others. The permittivities were far better than guessing, but also missed the bars that were set beforehand: the static one through a few crystals with soft modes, and the electronic one narrowly.", "cell": {"method": "Both lattices are from r²SCAN+rVV10 in VASP, and the electrode is strained to fit the film. This is the pair's smallest fit, whose faces needn't be those that would grow. The learned potential PET-MAD, with D3's dispersion, relaxed 32 placings and chose the endings and how the two lie. r²SCAN+rVV10 in our DFT code then relaxed the stack to 0.01 eV/Å, within any symmetry that it nearly had, and with the electrode's last 3 Å held where that potential left it. The DFT runs have no spin. It wasn't searched for unstable modes, and nothing tests whether the two would react.", "film": {"bulk_lattice_lengths_A": [10.736, 10.736, 10.736], "atoms": 132, "thickness_between_outer_atoms_A": 23.4, "plane_at_the_interface_before_relaxing": "1 La and 1 Hf and 2 O"}, "electrode": {"bulk_lattice_lengths_A": [3.149, 3.149, 3.149], "atoms": 60, "thickness_between_outer_atoms_A": 9.2, "plane_at_the_interface_before_relaxing": "12 Mo", "strain_in_the_plane": "−1.6% and −1.6%"}, "shortest_distance_across": "2.05 Å, from the electrode's Mo to the film's O"}, "definitions": "The permittivity is along the film's normal. For a film of thickness t, 1/C per area is t/(ε ε₀) plus this one interface's inverse capacitance, and a capacitor's other interface adds its own. t counts from where the film would begin if all its atoms had the density of its middle, and each Å by which that plane is moved into the film adds 11.29/ε m²/F. A negative value only means that the film acts thinner than t. The added oxide thickness is the same quantity in Å of SiO₂. The electrode's imperfect screening is included. A small part of that, the Fermi level's rise within its bands, was worked out from its levels outside the program. Here t counts from 1.94 Å above the electrode's highest atom. Our DFT code's own output counts t from the input's dielectric_boundary, midway between the two sides, and lacks that small part, so it prints another value.", "with_relaxed_ions": {"method": "r²SCAN+rVV10, on 4×3 k-points with 0.15 eV of Gaussian smearing. A charged sheet over the film draws in 3×10¹² electrons per cm², and the values come from a straight line through the potential's change in the film. The ions relax in its field, at 0 K, with the film free along its normal and in shear but clamped in its plane. Constant forces cancel those that the first relaxation left.", "program": "Our DFT code (PAW, 500 eV)", "known_error": "The permittivity was a median of 4% from measurements at room temperature, on 39 crystals, but four of the five measured above 30 came out 18 to 110% too high. The inverse capacitance failed its check, and in trials on about 40 stacks a thicker film, a tighter relaxation or an electrode's finer k-mesh moved it by up to 0.8 m²/F, but for one that then fell into another structure.", "warnings": ["Some of these results are doubtful; see the notes after them."], "errors_from_the_lines_bend_and_any_leak_alone": {"permittivity": 0.5, "inverse_capacitance_m2_per_F": 0.1}, "static_permittivity": 25.2, "inverse_interface_capacitance_m2_per_F": 1.0, "added_oxide_thickness_A": 0.3, "notes_on_the_results": {"warnings": ["The gate stack's results may be inaccurate because the permittivity varies by 2.0% near the middle of the film. Use a thicker film of one material."]}}, "with_frozen_ions": {"method": "r²SCAN+rVV10, on 4×3 k-points with 0.15 eV of Gaussian smearing. A charged sheet over the film draws in 3×10¹² electrons per cm², and the values come from a straight line through the potential's change in the film. The ions are frozen.", "program": "Our DFT code (PAW, 500 eV)", "known_error": "The permittivity was 5% too high on average, against 36 measured crystals. This inverse capacitance wasn't compared with measurements. A k-mesh twice as fine moved it by up to 0.3 m²/F on ten electrodes. VASP repeated it within 0.5 on five of the six stacks that had a value in both codes.", "errors_from_the_lines_bend_and_any_leak_alone": {"permittivity": 0.02, "inverse_capacitance_m2_per_F": 0.1}, "electronic_permittivity": 4.34, "inverse_interface_capacitance_m2_per_F": 2.1, "added_oxide_thickness_A": 0.7}, "bulk_crystal": {"method": "The dielectric response of the film's bulk crystal in r²SCAN+rVV10, along the film's normal, at 0 K and in a fixed cell", "program": "our DFT code", "known_error": "Against measurements, the electronic value was 5% too high on average (41 crystals). The static one was a median of 5% off (43), but up to 60% too high where a mode is soft, and over three times too high in rutile.", "pressure_at_this_lattice_GPa": 0.4, "static_permittivity": 24.9, "electronic_permittivity": 4.33}, "structure": {"about": "As relaxed above. The first 132 atoms are the film's.", "cell_in_the_plane_A": [[7.592, 0.0], [0.0, 10.736]], "symbols": "O O La Hf O O La La Hf Hf O O O O O O O O O O La La Hf Hf O O O O La La Hf Hf O O O O O O O O O O La La Hf Hf O O O O La La Hf Hf O O O O O O O O O O La La Hf Hf O O O O La La Hf Hf O O O O O O O O O O La La Hf Hf O O O O La La Hf Hf O O O O O O O O O O La La Hf Hf O O O O La La Hf Hf O O O O O O O O La Hf O O Mo Mo Mo Mo Mo Mo Mo Mo Mo Mo Mo Mo Mo Mo Mo Mo Mo Mo Mo Mo Mo Mo Mo Mo Mo Mo Mo Mo Mo Mo Mo Mo Mo Mo Mo Mo Mo Mo Mo Mo Mo Mo Mo Mo Mo Mo Mo Mo Mo Mo Mo Mo Mo Mo Mo Mo Mo Mo Mo Mo", "positions_A": "2.08 2.67 40.05; 5.46 2.67 40.05; 7.57 4.12 39.85; 3.77 3.78 39.71; 5.25 5.29 39.51; 2.29 5.29 39.51; 5.68 1.28 38.07; 1.86 1.28 38.07; 5.58 6.46 37.89; 1.96 6.46 37.89; 7.57 2.84 38.01; 3.77 0.06 38.00; 3.77 7.37 37.96; -0.02 6.02 38.24; 3.77 3.12 37.89; -0.02 10.49 38.00; 5.37 5.22 36.39; 6.03 7.99 36.57; 1.51 7.98 36.57; 2.17 5.22 36.39; 3.77 9.28 36.32; 7.57 3.79 35.94; 3.77 3.87 35.95; 7.57 9.39 36.27; 2.21 2.58 35.70; 1.55 10.61 35.71; 5.99 10.61 35.71; 5.33 2.58 35.70; 1.85 6.70 34.18; 5.69 6.70 34.18; 1.88 1.20 34.17; 5.67 1.20 34.17; 3.77 8.00 34.26; 7.57 5.31 34.17; 7.57 2.10 34.17; 3.77 0.42 34.12; 7.57 8.46 34.24; 3.77 4.83 34.17; 1.54 10.63 32.60; 2.21 2.59 32.62; 5.33 2.59 32.62; 6.00 10.63 32.60; 7.57 3.97 32.25; 3.77 9.33 32.34; -0.02 9.29 32.32; 3.77 3.92 32.26; 6.01 7.95 31.98; 5.33 5.28 31.94; 2.21 5.28 31.94; 1.53 7.95 31.98; 5.67 1.25 30.39; 1.87 1.25 30.39; 5.66 6.62 30.39; 1.88 6.62 30.39; 7.57 2.60 30.38; 3.77 10.64 30.41; 3.77 7.49 30.40; -0.02 5.77 30.38; 3.77 3.07 30.38; -0.03 10.15 30.40; 5.32 5.28 28.83; 6.01 7.97 28.83; 1.54 7.97 28.83; 2.21 5.28 28.83; 3.77 9.29 28.51; -0.03 3.93 28.47; 3.77 3.94 28.47; -0.02 9.31 28.50; 2.21 2.60 28.14; 1.54 10.65 28.16; 6.01 10.65 28.15; 5.33 2.60 28.13; 1.87 6.62 26.59; 5.67 6.62 26.58; 1.87 1.25 26.59; 5.67 1.25 26.59; 3.76 7.97 26.60; -0.02 5.28 26.58; -0.02 2.11 26.58; 3.77 0.39 26.59; -0.01 8.46 26.59; 3.76 4.79 26.58; 1.54 -0.10 25.04; 2.22 2.57 25.00; 5.32 2.57 25.01; 6.00 -0.09 25.01; -0.02 3.94 24.66; 3.77 9.33 24.71; -0.03 9.30 24.69; 3.77 3.92 24.66; 5.99 7.95 24.41; 5.35 5.26 24.39; 2.21 5.27 24.36; 1.51 7.96 24.33; 5.65 1.30 22.81; 1.90 1.30 22.79; 5.68 6.57 22.83; 1.86 6.58 22.80; -0.02 2.61 22.75; 3.78 -0.10 22.76; 3.76 7.44 22.82; 7.56 5.75 22.83; 3.78 3.09 22.75; 0.01 10.23 22.78; 5.32 5.30 21.25; 6.04 8.07 21.48; 1.56 7.96 21.23; 2.19 5.27 21.25; 3.85 9.08 21.00; 7.55 3.98 20.76; 3.77 4.03 20.77; 7.58 9.24 20.96; 2.22 2.61 20.49; 1.57 10.61 20.46; 6.00 10.64 20.49; 5.34 2.65 20.46; 1.90 6.55 18.91; 5.59 6.35 18.54; 1.81 1.22 19.08; 5.76 1.24 19.08; 3.89 8.02 18.96; -0.03 5.40 19.03; -0.01 2.10 19.00; 3.79 0.75 18.77; 7.40 8.43 19.08; 3.72 4.98 18.97; 1.47 0.01 17.36; 6.14 0.10 17.35; 3.73 9.60 17.26; -0.02 9.31 17.31; 6.16 7.82 16.64; 1.64 8.08 17.02; 1.37 10.69 6.00; 2.63 0.85 8.17; 1.36 10.70 10.43; 2.61 0.89 12.66; 1.33 0.06 14.97; 1.37 2.64 6.00; 2.63 3.54 8.17; 1.36 2.65 10.43; 2.64 3.54 12.68; 1.33 2.66 14.88; 3.90 1.75 6.00; 5.16 2.64 8.17; 3.89 1.75 10.42; 5.17 2.63 12.73; 3.88 1.79 14.83; 6.43 0.85 6.00; 0.10 1.75 8.17; 6.43 0.86 10.43; 0.10 1.75 12.72; 6.32 0.80 15.16; 1.37 5.32 6.00; 2.63 6.22 8.17; 1.36 5.32 10.42; 2.64 6.22 12.67; 1.35 5.31 14.83; 3.90 4.43 6.00; 5.16 5.33 8.17; 3.90 4.43 10.43; 5.17 5.30 12.69; 3.91 4.43 14.93; 6.43 3.54 6.00; 0.10 4.43 8.17; 6.43 3.53 10.43; 0.09 4.44 12.69; 6.41 3.55 14.91; 1.37 8.01 6.00; 2.63 8.91 8.17; 1.37 8.01 10.43; 2.61 8.91 12.62; 1.50 7.96 14.98; 3.90 7.11 6.00; 5.16 8.01 8.17; 3.90 7.11 10.41; 5.19 7.99 12.62; 3.92 7.04 14.74; 6.43 6.22 6.00; 0.10 7.12 8.17; 6.44 6.21 10.42; 0.10 7.11 12.68; 6.49 6.24 14.99; 3.90 9.80 6.00; 5.16 10.70 8.17; 3.90 9.80 10.41; 5.19 10.72 12.65; 3.86 9.83 14.63; 6.43 8.90 6.00; 0.10 9.80 8.17; 6.44 8.91 10.42; 0.12 9.83 12.71; 6.37 8.85 14.76"}, "run_times": ["structure search with the learned potential PET-MAD and D3 (192 atoms): 369 s on 16 vCPUs (Intel Xeon).", "r²SCAN+rVV10 relaxation of the stack in our DFT code (192 atoms): 1,749 s on 32 vCPUs (AMD EPYC).", "r²SCAN+rVV10 gating of the stack with frozen ions in our DFT code (192 atoms): 1,843 s on 60 vCPUs (Intel Xeon).", "r²SCAN+rVV10 gating of the stack with relaxed ions in our DFT code (192 atoms): 5,519 s on 60 vCPUs (Intel Xeon).", "r²SCAN+rVV10 dielectric response of the bulk crystal in our DFT code (22 atoms): 177 s on 16 vCPUs (AMD EPYC)."]}